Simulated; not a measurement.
{"material": "amorphous Ge₁₆Ag₁₃Te₄₂Se₂₉", "nominal_atomic_percent": {"Ag": 13.0, "Ge": 16.0, "Se": 29.0, "Te": 42.0}, "how_its_cells_were_made": "The learned potential PET-MAD-S 1.6 cooled 6 melts of about 100 atoms (starting temperature 900 to 1000 K) at 7.1 to 8 K/ps, under 1 GPa and with its pressure corrected to DFT's, to 45% of their starting temperature, and then to 300 K in a few ps. VASP, in r²SCAN+rVV10 without spin, then relaxed each glass's atoms and volume at 0 K. The melts were cooled under a load, which was chosen to bring six trial glasses near their measured densities. So fast a quench leaves more disorder than a real glass has, and the composition may really crystallise or unmix.", "cell": "Number 6 of 6. One cell's values scatter about the glass's.", "atoms_in_the_cell": {"Ag": 14, "Ge": 16, "Se": 30, "Te": 43}, "structure": {"method": "A learned potential's quench, last relaxed in r²SCAN+rVV10 by our DFT code.", "cubic_cell_side_angstrom": 14.546, "positions_angstrom": {"Ag": [[3.78, 12.02, 0.79], [11.07, 12.85, 4.47], [2.01, 7.94, 5.76], [1.3, 3.67, 4.65], [6.85, 11.34, 2.22], [8.54, 10.01, 6.49], [7.36, 0.0, 9.21], [4.89, 12.67, 6.59], [12.07, 4.64, 6.9], [9.34, 2.01, 8.18], [9.14, 3.46, 5.02], [4.89, 1.43, 3.73], [4.07, 10.23, 4.69], [2.5, 2.54, 13.43]], "Ge": [[3.88, 5.6, 3.2], [13.35, 10.01, 5.8], [0.89, 9.77, 12.63], [0.63, 13.59, 14.17], [3.45, 7.98, 10.64], [0.58, 1.23, 11.18], [9.96, 7.62, 0.66], [9.43, 8.45, 13.01], [11.96, 14.1, 1.5], [0.57, 6.12, 12.09], [13.22, 1.97, 7.98], [3.72, 1.53, 9.35], [13.57, 10.88, 9.22], [10.66, 10.38, 10.44], [6.37, 13.49, 13.27], [7.75, 7.88, 10.59]], "Se": [[4.88, 11.75, 13.0], [14.23, 0.21, 9.25], [10.63, 10.48, 12.81], [13.58, 2.46, 12.58], [12.33, 0.68, 6.17], [9.49, 5.29, 0.96], [1.04, 10.79, 10.5], [0.85, 11.2, 0.1], [13.78, 8.02, 12.73], [11.5, 3.15, 9.05], [6.38, 5.94, 10.16], [7.05, 2.96, 3.37], [3.59, 2.25, 7.07], [9.91, 7.03, 11.13], [7.1, 13.65, 0.99], [12.89, 14.03, 13.8], [13.95, 10.14, 3.51], [2.19, 2.91, 10.6], [13.51, 4.47, 11.29], [4.69, 6.16, 11.76], [8.28, 13.53, 11.77], [1.47, 6.71, 9.99], [5.03, 5.34, 5.33], [3.0, 8.82, 12.92], [7.1, 8.7, 12.76], [3.09, 3.42, 2.82], [1.73, 13.89, 12.08], [13.51, 13.5, 3.25], [11.13, 10.83, 6.16], [11.9, 12.39, 10.07]], "Te": [[3.09, 14.05, 4.92], [8.22, 10.22, 9.27], [9.01, 3.21, 12.02], [5.06, 8.5, 7.93], [2.45, 11.96, 3.3], [14.34, 5.92, 3.47], [10.8, 1.81, 1.95], [1.89, 5.17, 14.21], [5.19, 1.37, 13.02], [1.55, 1.02, 1.13], [0.26, 3.86, 7.14], [9.86, 0.63, 12.86], [12.42, 8.34, 1.06], [10.94, 4.48, 13.51], [5.58, 12.35, 9.34], [10.65, 6.97, 6.55], [7.17, 11.97, 5.0], [2.03, 7.54, 3.01], [2.84, 10.22, 7.19], [4.6, 9.71, 2.07], [8.12, 6.47, 7.58], [8.7, 14.33, 5.22], [12.21, 8.62, 9.28], [8.47, 8.89, 2.38], [13.94, 7.65, 6.64], [6.21, 8.61, 5.39], [9.62, 13.85, 7.79], [4.39, 0.14, 1.26], [5.9, 6.4, 1.69], [11.29, 9.83, 3.09], [10.15, 12.2, 1.74], [3.11, 13.55, 9.09], [3.55, 6.01, 7.22], [7.63, 2.59, 1.0], [14.15, 1.22, 4.34], [0.15, 11.89, 7.02], [7.43, 3.65, 7.12], [14.09, 4.52, 1.0], [6.03, 2.16, 10.36], [5.8, 4.42, 14.36], [10.1, 6.08, 3.94], [11.77, 3.76, 4.12], [5.88, 1.19, 6.34]]}}, "density": {"method": "The volume that VASP's r²SCAN+rVV10 gave after the learned potential's quench.", "known_error": "It was about 4% under the measured density in 32 chalcogenide glasses and films.", "g_per_cm3": 5.68}, "thermal_conductivity": {"method": "Calculated by the harmonic theory of Allen and Feldman, in r²SCAN+rVV10 without spin, by our plane-wave PAW DFT code. That relaxed the cell's atoms again at its volume, to 0.003 eV/Å, and found its force constants by perturbation theory, at 420 eV and Γ. They were interpolated to 4×4×4 wavevectors. The long-ranged forces of the Born charges are left out in this cell, where the filled and empty levels at that k-point, which may be a defect's, lie within 0.5 eV, and the levels there are smeared by 0.05 eV. A mode's diffusivity sums its couplings to the others by the heat flux, and we gave that sum's delta function a Gaussian's standard deviation of 0.3 meV, which is four spacings of the lower half of the modes. The modes have Bose–Einstein statistics, and the structure is frozen at every temperature. Anharmonicity, the long free paths of sound waves, any electrons' heat and a film's interfaces are left out.", "known_error": "It usually reads low, and it failed its check on changes. For about 35 chalcogenide glasses and films at room temperature, it gave a median of about 0.75 of the measured value, and 0.6 to 1.15 for eight in ten. Most bulk selenides read about 0.7, as did Ge₂Sb₂Te₅, the best-measured film, while one laboratory's films and two Te-rich glasses mostly read high. It followed the changes among bulk Ge–Ga–Se glasses, but among like tellurides it did worse than assuming none. Other temperatures are unchecked, and many such glasses soften or crystallise below 600 K.", "at_300_k_w_per_m_k": 0.147, "along_x_y_and_z_at_300_k_w_per_m_k": [0.14, 0.151, 0.149], "by_temperature_w_per_m_k": {"100 K": 0.137, "150 K": 0.143, "200 K": 0.145, "250 K": 0.146, "300 K": 0.147, "400 K": 0.147, "500 K": 0.148, "600 K": 0.148}}, "run_times": ["r²SCAN+rVV10 relaxation, perturbation theory and Allen–Feldman sums in our DFT code (103 atoms): 3,937 s on 16 vCPUs (AMD EPYC)."]}